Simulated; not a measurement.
{"formula": "VOF2", "space_group": "P1", "property": "magnetic ordering temperature, exchange couplings and magnons", "method": {"name": "r²SCAN+U (U = 1 eV on V) fit to collinear orders' energies, with a classical Monte Carlo", "program": "The DFT code and UppASD 6.0.2", "known_error": "On oxides and fluorides with a U it was mostly too low, and came within a quarter of the measured ordering temperature for 7 of 9 in our first test but only 1 of 11 in a second, where it gave 0.1 to 2 times the measured one, and it was far too high for a ferromagnetic iodide."}, "notes": ["These values belong to the calculated collinear order, which may well not be the real one, and another order would have others.", "The couplings are from the energies of collinear orders, with the relaxed crystal held. 24 runs were made, in cells of up to 48 atoms. The k-meshes have 16 to 40 points.", "The Curie–Weiss temperature is much rougher than an ordering temperature, and can have the wrong sign where couplings compete.", "A coupling's neighbours are the number of such pairs that an atom of its first site has, on average.", "With a U the couplings and magnons may still be too strong. Classical spins order too low, which can hide that in the temperature.", "An element's sites are numbered as they come in the structure.", "The remaining notes are on the crystal's structure and ground state.", "In our tests on five chlorides and bromides, the gap in r²SCAN with a U was up to 1.5 eV too narrow. We have tested no fluoride, whose gap may be several eV too narrow.", "r²SCAN+U can choose the wrong magnetic order, or give one to a crystal that really has none."], "caution": "Some of these results are doubtful; see the notes after them.", "structure": {"cell": {"a": 5.116, "b": 5.136, "c": 13.096, "alpha": 90.02, "beta": 89.56, "gamma": 60.37}, "sites": [["V", "1a", 0, 0, 0], ["V", "1a", 0.0131, 0.9737, 0.5094], ["V", "1a", 0.3789, 0.2572, 0.3376], ["V", "1a", 0.4001, 0.3193, 0.8338], ["V", "1a", 0.6898, 0.6254, 0.1654], ["V", "1a", 0.7045, 0.6499, 0.6717], ["O", "1a", 0.283, 0.0785, 0.4193], ["O", "1a", 0.592, 0.9988, 0.2552], ["O", "1a", 0.602, 0.3979, 0.7552], ["O", "1a", 0.7159, 0.0682, 0.9249], ["O", "1a", 0.782, 0.3332, 0.0911], ["O", "1a", 0.8016, 0.9065, 0.5878], ["F", "1a", 0.0181, 0.411, 0.2618], ["F", "1a", 0.0208, 0.5832, 0.7629], ["F", "1a", 0.1122, 0.6591, 0.4164], ["F", "1a", 0.1281, 0.2372, 0.9233], ["F", "1a", 0.3033, 0.6461, 0.9278], ["F", "1a", 0.3565, 0.9147, 0.0889], ["F", "1a", 0.3838, 0.7185, 0.582], ["F", "1a", 0.4299, 0.5763, 0.2574], ["F", "1a", 0.43, 0.9828, 0.7556], ["F", "1a", 0.6921, 0.2496, 0.4184], ["F", "1a", 0.9575, 0.7372, 0.0941], ["F", "1a", 0.9737, 0.3196, 0.5882]], "relaxed_in": "r²SCAN+U (U = 1 eV on V)", "starting_structure": "a calculated one from the Materials Project"}, "values": {"curie_temperature_K": 17, "mean_field_temperature_K": 282, "curie_weiss_temperature_K": 244, "model_keeps_the_order": true, "magnon_bandwidth_meV": 231, "mean_spins_with_what_they_induce_μB": {"V1": 1.0, "V2": 1.0, "V4": 1.0, "V5": 1.0, "V6": 2.0}, "chief_couplings": [{"pair": "V1–V4", "distance_Å": 3.46, "neighbours": 1, "J_meV": 28.0}, {"pair": "V1–V4", "distance_Å": 3.74, "neighbours": 1, "J_meV": -2.2}, {"pair": "V2–V6", "distance_Å": 3.51, "neighbours": 1, "J_meV": 45.9}, {"pair": "V2–V6", "distance_Å": 3.69, "neighbours": 1, "J_meV": 1.6}, {"pair": "V2–V6", "distance_Å": 3.75, "neighbours": 1, "J_meV": 1.9}, {"pair": "V4–V6", "distance_Å": 3.52, "neighbours": 1, "J_meV": 46.4}, {"pair": "V4–V6", "distance_Å": 3.66, "neighbours": 1, "J_meV": 1.9}, {"pair": "V1–V5", "distance_Å": 3.53, "neighbours": 1, "J_meV": 25.6}, {"pair": "V1–V5", "distance_Å": 3.78, "neighbours": 1, "J_meV": 2.0}, {"pair": "V2–V4", "distance_Å": 5.03, "neighbours": 1, "J_meV": 1.5}, {"pair": "V4–V5", "distance_Å": 5.09, "neighbours": 1, "J_meV": 2.6}]}, "ground_state": {"method": "r²SCAN+U", "program": "dft", "energy_above_hull_meV_per_atom": 26, "magnetic_order": "ferromagnetic", "kind_of_order_is_decided_in_this_method": false}, "notes_on_the_results": {"notes": ["They are fitted to E = −Σ J e·e over pairs of unit vectors, so a positive J favours parallel spins. There are 16 couplings, out to 5.4 Å, which take in those of longer bonds. Of the couplings, 5 are too small to tell from none, and taken as none. The fit has no separate term for 21 bonds within that reach, the shortest at 5.12 Å, so their couplings are either missing or taken in by others. The fit misses the energies by 0.43 meV per spin, where those energies span 60 meV per spin. With only 9 of the couplings it misses by 1.1, so the others may be standing in for something else, and the results are rough.", "All of one atom's couplings add up to: V1 +53.3, V2 +50.9, V4 +78.1, V5 +30.2, V6 +97.6 meV.", "In the model this order is stable against every small turn, so no spiral, canting or other order lies lower.", "In one direction its order has next to no stiffness, since its layers or chains are hardly coupled or since couplings cancel, and a lone layer or chain of such spins never quite orders. So the Monte Carlo's figure is only an estimate: the temperature at which the order spreads across the finite sample that was simulated, or across one of its layers. Whether and where the real crystal orders would depend on its anisotropy and on quantum fluctuations, which are left out.", "The magnons are from linear spin-wave theory without anisotropy, and some spins twist almost freely, at least in one direction, so no stiffness is given for the long waves.", "With the same couplings, quantum spins that all had one S would have mean-field and Curie–Weiss temperatures (S + 1)/S times as large as these classical ones. But the model's moments differ in size, and if the real spins do too, no such factor holds.", "The remaining notes are on the crystal's structure and ground state.", "The crystal lies 26 meV per atom above another structure of this formula, one from our own calculations in space group Cc.", "The magnetic order is undecided, since the lowest states are too close to rank with confidence."]}, "run_times": {"this_property": ["r²SCAN+U single point, 24 runs (spin-polarised): from 18 s (24 atoms, 40 k-points) to 73 s (48 atoms, 16 k-points) on 16 vCPUs (AMD EPYC), summing to 15 min.", "UppASD, classical Heisenberg Monte Carlo temperature scan with the model's ground state and spin waves, 2 runs (5 spins and 11 couplings per cell, supercells of some thousands of spins): 78 s to 5.2 min each on 16 vCPUs (AMD EPYC).", "Together these used 5.8 vCPU-hours."]}}